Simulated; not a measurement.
{"formula": "Bi2O2(SO4)", "space_group": "C2/c", "property": "point defect", "of": {"defect": "Pb on Bi's site"}, "method": {"name": "HSE06 supercell at one k-point, with the atoms held where r²SCAN left them after a search in PBEsol, and corrected for its size", "program": "VASP 6.6.1, with our DFT code for the band gap and the permittivities, and pydefect 0.10.1 for the correction", "known_error": "Only two deep acceptors' levels were checked, which were 0.06 and 0.13 eV deeper than measured."}, "notes": ["Charges from +1 to −1 were calculated, in a supercell of 90 atoms whose images lie 9.5 Å apart. There, at one mean-value k-point, away from Γ, VASP relaxed seven defect structures with PBEsol, and then, with r²SCAN, the best at each charge that the defect held. A relaxation stops, often at its first step in the second functional, once it is predicted to gain under 4 meV more in the first or 8 meV in the second, and that gain is counted. One that runs out of steps may have up to 50 meV left. The size correction (after Kumagai and Oba) uses a static permittivity of 23 to 59 by axis.", "Spin–orbit coupling is left out, and could move a level in the 6p shell of Pb by half an eV or more, though hardly one in its 6s shell.", "Only the nearest neighbours are listed, so longer bonds may be left out.", "In such a compound of Bi, HSE06's gap may be too wide as well as too narrow, and the levels' depths err with it.", "The remaining notes are on the crystal's structure and ground state.", "With spin–orbit coupling a gap in r²SCAN is usually too narrow, so it needn't be nearer the real one than the gap without."], "structure": {"cell": {"a": 14.227, "b": 4.229, "c": 8.191, "beta": 106.66}, "sites": [["Bi", "8f", 0.1678, -0.0115, 0.0833], ["S", "4e", 0, 0.4499, 0.25], ["O", "8f", 0.0084, 0.246, 0.4006], ["O", "8f", 0.09, 0.3561, 0.7826], ["O", "8f", 0.248, 0.4735, 0.622]], "relaxed_in": "r²SCAN", "starting_structure": "a calculated one from the Open Quantum Materials Database"}, "values": {"host_band_gap_eV": 4.04, "stable_charges": [1, -1], "transition_levels": [{"charges": "+1/-1", "above_valence_band_eV": 0.88, "below_conduction_band_eV": 3.16}]}, "ground_state": {"method": "r²SCAN", "program": "our DFT code", "energy_above_hull_meV_per_atom": 0, "magnetic_order": "none"}, "notes_on_the_results": {"notes": ["VASP then ran HSE06 on four of the defect's structures and on the perfect cell, with the atoms held. Those are the states that were stable in r²SCAN or might become so, and the hybrid hasn't tested any other charge. The valence-band top is the perfect cell's highest level, moved by r²SCAN's step from its k-point to the true top, and the gap of 4.0 eV is HSE06's by our DFT code. These values leave out spin–orbit coupling, which narrows the ground state's gap by 0.65 eV.", "As the Fermi level rises through the gap, the defect's charge goes from +1 to −1. (+1/−1) lies 0.88 eV above the valence-band top and 3.16 eV below the conduction-band bottom. It takes more than one electron at once (negative U), and there the charge 0 lies 0.29 eV higher.", "Counting from the valence-band top, the study from r²SCAN's energies, in the same gap, has (+1/−1) at 0.96 eV.", "At a charge of −1, it has 8 O at 2.45 to 2.86 Å, where Bi had 8 O at 2.24 to 2.85 Å. At a charge of +1, it has 7 O at 2.21 to 2.73 Å, where Bi had 6 O at 2.24 to 2.65 Å.", "The remaining notes are on the crystal's structure and ground state.", "Without spin–orbit coupling, a wide gap in r²SCAN of an oxide of Bi is typically within about 10% of the measured edge of absorption."]}, "run_times": {"this_property": ["Our DFT code, r²SCAN single point (18 atoms, 36 k-points): 14 s on 4 vCPUs (Intel Xeon Platinum 8259CL).", "Our DFT code, HSE06 single point with band energies (18 atoms, 25 k-points, bands at 5 k-points): 57 s on 16 vCPUs (AMD EPYC).", "Our DFT code, r²SCAN single point with band energies (18 atoms, 80 k-points, bands at 4 k-points): 14 s on 4 vCPUs (AMD EPYC).", "Our DFT code, r²SCAN DFPT Γ-point phonons, permittivity and Born charges with their ground state (18 atoms, 36 k-points, further k-points of its own for the field's response): 30 s on 16 vCPUs (AMD EPYC).", "Our DFT code, r²SCAN DFPT Γ-point phonons with their ground state (18 atoms, 144 k-points): 60 s on 16 vCPUs (AMD EPYC).", "pydefect, finite-size charge corrections, 15 runs: 2 to 8 s each on 4 vCPUs (AMD EPYC), summing to 61 s.", "Its runs, timed or not, include those on the perfect crystal, and the semilocal search for the defect's structures."]}}